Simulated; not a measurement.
{"formula": "BaTiS3", "space_group": "Cc", "property": "electric field gradients and quadrupole couplings", "method": {"name": "r²SCAN", "program": "dft", "known_error": "In our tests on 74 crystals, 83 quadrupole couplings of various elements lay typically 10% from the measured ones, and within 25% four times in five, though small ones can be far off."}, "notes": ["The gradients are for atoms at rest. Vzz is the tensor's principal value of largest size. A coupling is the size of eQVzz/h, for the isotope's tabulated quadrupole moment Q (Stone, IAEA, INDC(NDS)-0833, 2021). A site's number counts its element's sites in the structure's order."], "caution": "Some of these results are doubtful; see the notes after them.", "values": {"sites": {"Ba": {"Vzz_1e21_V_per_m2": 4.73, "asymmetry": 0.18, "isotope": "137Ba", "quadrupole_coupling_size_MHz": 27.0, "highest_NQR_line_MHz": 13.6}, "Ti": {"Vzz_1e21_V_per_m2": 2.7, "asymmetry": 0.83, "Vzz_axis": "at 30° to its shortest bond (to S)", "isotope": "49Ti", "quadrupole_coupling_size_MHz": 16.1, "highest_NQR_line_MHz": 3.2}, "S1": {"Vzz_1e21_V_per_m2": 4.21, "asymmetry": 0.18, "isotope": "33S", "quadrupole_coupling_size_MHz": 7.06, "highest_NQR_line_MHz": 3.55}, "S2": {"Vzz_1e21_V_per_m2": -2.82, "asymmetry": 0.36, "isotope": "33S", "quadrupole_coupling_size_MHz": 4.73, "highest_NQR_line_MHz": 2.41}, "S3": {"Vzz_1e21_V_per_m2": -2.84, "asymmetry": 0.3, "isotope": "33S", "quadrupole_coupling_size_MHz": 4.77, "highest_NQR_line_MHz": 2.42}}}, "structure": {"cell": {"a": 6.837, "b": 11.795, "c": 5.933, "beta": 97.62}, "sites": [["Ba", "4a", 0, 0.1708, 0], ["Ti", "4a", 0.0072, 0.4777, 0.7136], ["S", "4a", 0.0043, 0.324, 0.4917], ["S", "4a", 0.2522, 0.4251, 0.0352], ["S", "4a", 0.2633, 0.0747, 0.4579]], "relaxed_in": "r²SCAN", "starting_structure": "a calculated one from the Alexandria database"}, "ground_state": {"method": "r²SCAN", "program": "dft", "energy_above_hull_meV_per_atom": 0, "magnetic_order": "none"}, "notes_on_the_results": {"notes": ["Where the asymmetry is near 1, Vzz's sign and axis say little.", "The remaining notes are on the crystal's structure and ground state.", "At its size, the gap in r²SCAN is typically 20 to 40% too narrow, by our tests, and can be under half the real one."]}, "run_times": {"this_property": ["r²SCAN single point with electric field gradients (10 atoms, 160 k-points): 26 s on 4 vCPUs (AMD EPYC)."]}}